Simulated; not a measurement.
{"what": "The passage of one Ag atom through monolayer 1T-PtS₂ with no defect.", "series": ["Metals through monolayer 1T-PtS₂ with no defect (the metal changes)", "Ag through openings in monolayer 1T-PtS₂ (the opening changes)", "Ag through sheets with no defect (the sheet changes)"], "method": "Plane-wave PAW DFT in our DFT code, with a smooth cutoff about 570 eV, Gaussian smearing of 0.01 eV, a dipole correction and a search for lower electronic states at each minimum and top. Structures, and every value that names no other method, are from r²SCAN+rVV10 on Γ alone, at its own lattice constant. The values of HSE06+rVV10, rev-vdW-DF2, RPBE are single points at those structures, and not their own minima or saddles. HSE06's rVV10 has our DFT code's own fitted damping. RPBE has no dispersion. Each value under energies includes the change that r²SCAN+rVV10 gave on a Γ-centred 3×3 k-mesh. The periodic cell is neutral, with one guest, and the sheet free-standing, with no substrate, metal film or field. Energies are static, with no zero-point or thermal terms, and with collinear spin and no spin–orbit coupling.", "search": "The learned potential PET-MAD-S 1.6 proposed the structures: it dropped the atom on up to ten spots of each face (or of one, where they're alike) and put it at 16 random places in the sheet, all within 2.4 Å of the cell's middle, and relaxed 9 ways through, of which 3 had their minima relaxed in DFT. The minima and tops given here were then relaxed in r²SCAN+rVV10, with every atom free and the cell fixed, the tops by a climbing elastic band. The atom was also dropped on any of the usual sites that those lacked in r²SCAN+rVV10 itself. The path is the lowest over all those hops, which may be joined through copies by symmetry. Hops that looked far lower than the highest weren't climbed. No path was tried on which the atom stays behind in place of one of the sheet's, so a lower route may exist.", "lab_check": "The barriers are unchecked, as we found no measured one for a metal's passage through a known opening. Against related measurements, mostly on supported sheets or bulk crystals, r²SCAN+rVV10 missed two of our marks. Taking a top under the free atom's energy plus 0.3 eV as passable, it gave 4 of 5 reported outcomes (3 of them inferred with DFT's help), but not the only one that was blocked, Au at bilayer silica. For K on graphene it gave a binding 46% (0.46 eV) stronger, and a height just over 7% lower, than those on graphite, against marks of 25% and 7%. It met our marks on 6 bond lengths in graphene's holes (1.2% off on average; 4 are EXAFS fits of N-doped carbon powders) and on adatoms' sites and magnetism (5 of 6 right, but not Co's site).", "known_errors": "The search can miss a lower path or minimum. A second one, with other random starts and twice the effort, moved 5 of 58 random cases' barriers by over 0.1 eV: one down by 0.4 eV (53%), and four up by 8 to 14%. Another learned potential led DFT to a barrier over 0.1 eV lower in 2 of 27 (by 4 to 5%), and to such a deeper minimum in 1 of 28 (by 7% of its binding). Cells about twice as large moved 10 barriers by 0.05 eV on average (1.5% of their mean, but 45% of the smallest), and their binding energies by up to 7%, though the cases that depend most on the k-mesh weren't among them. In 4 cases VASP, on the same structures, differed by up to 0.02 eV in the barrier (at most 8%) and up to 0.13 eV in the binding energy (29% of that one).", "definitions": "A minimum counts if the guest has pulled none of the sheet's atoms from its place, or else only where no other was found. A landing is the lowest such one that an atom dropped from that side relaxed into, which can lie within the sheet, or at which the proposed paths stopped at over 1.8 Å from the middle on that side, if the way from there has the same top. A barrier is the path's top over that landing, so it leaves out the energy to get away again afterwards. The binding energy is the free atom's and the empty sheet's, less that of the deepest minimum that counts, which needn't lie on the path. A height is over the sheet's middle plane, as that lies about the atom. The solid metal is fcc Ag.", "empty_sheet": {"cell": "Pt16S32", "unstrained_lattice_constant_A": 3.524, "faces_are_alike": true, "widest_straight_channel_radius_to_the_nuclei_A": 1.16, "cell_moment_muB": {"r²SCAN+rVV10": 0.0, "HSE06+rVV10": 0.0, "rev-vdW-DF2": 0.0, "RPBE": 0.0}, "highest_filled_and_lowest_empty_level_from_the_upper_vacuum_eV": {"r²SCAN+rVV10": [-6.82, -4.58], "HSE06+rVV10": [-7.11, -4.36]}}, "free_atom_moment_muB": {"r²SCAN+rVV10": 1.0, "HSE06+rVV10": 1.0, "rev-vdW-DF2": 1.0, "RPBE": 1.0}, "outcome": "The highest hop stays outside the sheet, on one face, so the crossing itself is easier than the barrier.", "energies": {"barrier_from_above_eV": {"r²SCAN+rVV10": 3.13, "HSE06+rVV10": 3.56, "rev-vdW-DF2": 2.91, "RPBE": 2.87}, "binding_energy_eV": {"r²SCAN+rVV10": 1.39, "HSE06+rVV10": 1.2, "rev-vdW-DF2": 1.12, "RPBE": 0.52}, "top_over_the_free_atom_eV": {"r²SCAN+rVV10": 1.74, "HSE06+rVV10": 2.36, "rev-vdW-DF2": 1.78, "RPBE": 2.35}, "deepest_minimum_over_the_solid_metal_eV": {"r²SCAN+rVV10": 1.78}, "top_over_the_solid_metal_eV": {"r²SCAN+rVV10": 4.91}}, "agreement": {"barrier_from_above": "The 4 functionals span 0.69 eV (22% of r²SCAN+rVV10's value), and agree on the sign.", "binding_energy": "The 4 functionals span 0.87 eV (63% of r²SCAN+rVV10's value), and agree on the sign.", "top_over_the_free_atom": "The 4 functionals span 0.62 eV (36% of r²SCAN+rVV10's value), and agree on the sign."}, "rates": {"about": "log₁₀ of the passages a second of an atom at the upper landing, by Arrhenius's law with an assumed, and not calculated, attempt frequency of 10¹³ per second. It leaves out getting away on the far side, and the atom's leaving by easier ways.", "at_100_C": {"r²SCAN+rVV10": -29.3, "HSE06+rVV10": -35.1, "rev-vdW-DF2": -26.3, "RPBE": -25.8, "spread_in_decades": 9.3}, "at_400_C": {"r²SCAN+rVV10": -10.4, "HSE06+rVV10": -13.7, "rev-vdW-DF2": -8.8, "RPBE": -8.5, "spread_in_decades": 5.2}}, "landing_from_above": {"height_A": 2.95, "nearest_neighbours_A": {"S": [2.61, 2.61, 2.61]}, "guest_hirshfeld_moment_muB": 0.14, "guest_bader_charge_e": 0.45, "largest_move_of_a_sheet_atom_A": 0.06, "cell_moment_muB": {"r²SCAN+rVV10": 1.0, "HSE06+rVV10": 1.0, "rev-vdW-DF2": 1.0, "RPBE": 1.0}, "about_the_moments": "On the finer k-mesh r²SCAN+rVV10 gives the cell 0.78 μB, so these moments, and the splitting of any levels, come partly from the coarser one.", "highest_filled_and_lowest_empty_level_from_the_upper_vacuum_eV": {"r²SCAN+rVV10": [-4.87, -4.56], "HSE06+rVV10": [-4.97, -4.34]}}, "top_of_the_path": {"height_A": 1.67, "nearest_neighbours_A": {"S": [2.38], "Pt": [2.6, 2.74, 2.86]}, "guest_hirshfeld_moment_muB": 0.04, "guest_bader_charge_e": 0.39, "sheet_bonds_opened": ["Pt–S from 2.39 to 4.23 Å", "Pt–S from 2.39 to 4.79 Å", "Pt–S from 2.39 to 3.75 Å"], "largest_move_of_a_sheet_atom_A": 2.38, "cell_moment_muB": {"r²SCAN+rVV10": 1.0, "HSE06+rVV10": 1.0, "rev-vdW-DF2": 1.0, "RPBE": 1.0}, "highest_filled_and_lowest_empty_level_from_the_upper_vacuum_eV": {"r²SCAN+rVV10": [-6.11, -5.62], "HSE06+rVV10": [-6.45, -5.49]}, "energy_of_bending_the_sheet_alone_eV": 5.46}, "path": {"about": "From above to below, in r²SCAN+rVV10, without the finer mesh. Energies count from the landing from above, and the images' include the smearing's entropy.", "steps": [{"minimum_eV": 0.0, "height_A": 2.95, "nearest_neighbours_A": {"S": [2.61, 2.61, 2.61]}}, {"hop": "not climbed, as it looked far lower than the highest"}, {"minimum_eV": 0.22, "height_A": 3.0, "nearest_neighbours_A": {"S": [2.64, 2.65, 2.65], "Pt": [3.03]}}, {"hop": "climbed", "top_eV": 3.05, "images_height_A": [3.0, 2.98, 2.32, 2.1, 1.71, 1.67, 1.69, 1.67, 1.78], "images_eV": [0.22, 0.22, 0.6, 1.04, 1.81, 1.47, 2.0, 3.05, 2.89], "images_cell_moment_muB": [1.0, 1.0, 1.0, 1.0, 1.0, 1.0, 1.0, 1.0, 1.0], "its_dips_relaxed": [{"minimum_eV": 1.02, "height_A": 1.75, "nearest_neighbours_A": {"S": [2.46], "Pt": [2.66, 2.68, 2.71]}}]}, {"minimum_eV": 2.89, "height_A": 1.78, "nearest_neighbours_A": {"S": [2.41], "Pt": [2.67, 2.68, 2.9]}}, {"hop": "climbed", "top_eV": 3.05, "images_height_A": [1.78, 1.24, 0.6, -0.79, -1.28, -1.8, -2.3, -2.58, -3.0], "images_eV": [2.89, 3.05, 2.84, 2.87, 2.53, 1.19, 0.81, 0.39, 0.22], "images_cell_moment_muB": [1.0, 1.0, 1.0, 1.0, 1.0, 1.0, 1.0, 1.0, 1.0]}, {"minimum_eV": 0.22, "height_A": -3.0, "nearest_neighbours_A": {"S": [2.64, 2.65, 2.65], "Pt": [3.03]}}, {"hop": "not climbed, as it looked far lower than the highest"}, {"minimum_eV": 0.0, "height_A": -2.95, "nearest_neighbours_A": {"S": [2.61, 2.61, 2.61]}}], "higher_paths_tops_eV": [4.04, 4.05]}, "structures": {"about": "Cartesian positions in Å, from r²SCAN+rVV10, of the guest and of 24 of the sheet's atoms about its way.", "cell": [[14.094, 0.0, 0.0], [-7.047, 12.206, 0.0], [0.0, 0.0, 16.0]], "empty": ["Pt -0.88 1.53 0.00", "S 0.88 0.51 1.25", "S -0.88 -0.51 -1.25", "Pt -2.64 4.58 0.00", "S -0.88 3.56 1.25", "S -2.64 2.54 -1.25", "Pt 0.88 -1.53 0.00", "S 2.64 -2.54 1.25", "S 0.88 -3.56 -1.25", "Pt 2.64 1.53 0.00", "S 4.40 0.51 1.25", "S 2.64 -0.51 -1.25", "Pt 0.88 4.58 0.00", "S 2.64 3.56 1.25", "S 0.88 2.54 -1.25", "Pt 4.40 -1.53 0.00", "S 4.40 2.54 -1.25", "Pt -4.40 1.53 0.00", "S -2.64 0.51 1.25", "S -4.40 -0.51 -1.25", "Pt -0.88 -4.58 0.00", "Pt -2.64 -1.53 0.00", "S -0.88 -2.54 1.25", "S -2.64 -3.56 -1.25"], "landing_from_above": ["Ag -0.88 -0.51 2.97", "Pt -0.88 1.53 0.02", "S 0.86 0.49 1.30", "S -0.88 -0.51 -1.23", "Pt -2.64 4.58 0.00", "S -0.88 3.56 1.26", "S -2.63 2.53 -1.24", "Pt 0.88 -1.53 0.02", "S 2.65 -2.55 1.26", "S 0.88 -3.55 -1.24", "Pt 2.65 1.53 -0.01", "S 4.41 0.52 1.24", "S 2.63 -0.51 -1.24", "Pt 0.88 4.58 0.00", "S 2.65 3.56 1.24", "S 0.87 2.53 -1.24", "Pt 4.41 -1.52 0.00", "S 4.44 2.56 -1.29", "Pt -4.42 1.53 -0.01", "S -2.62 0.49 1.30", "S -4.39 -0.51 -1.24", "Pt -0.88 -4.59 -0.01", "Pt -2.65 -1.53 0.02", "S -0.88 -2.51 1.30", "S -2.64 -3.55 -1.24"], "top_of_the_path": ["Ag 1.18 0.86 1.67", "Pt -0.85 1.54 -0.05", "S 0.51 -0.88 3.14", "S -0.68 -0.61 -0.85", "Pt -2.63 4.61 -0.07", "S -0.84 3.60 1.14", "S -2.64 2.57 -1.30", "Pt 0.77 -1.92 1.12", "S 2.97 -2.54 1.36", "S 0.87 -3.29 -0.88", "Pt 2.69 1.60 -0.32", "S 4.38 0.59 1.05", "S 2.87 -0.34 -1.55", "Pt 0.87 4.60 -0.16", "S 2.63 3.55 1.06", "S 0.84 2.54 -1.40", "Pt 4.41 -1.45 -0.18", "S 4.54 2.65 -1.47", "Pt -4.37 1.57 -0.04", "S -2.63 0.56 1.26", "S -4.34 -0.44 -1.32", "Pt -0.94 -4.56 0.07", "Pt -2.69 -1.51 0.04", "S -1.33 -2.73 1.52", "S -2.63 -3.52 -1.25"]}, "run_times": ["relaxation with r²SCAN+rVV10 in our DFT code (3 atoms): 8 s on 8 vCPUs (AMD EPYC).", "starting structures, relaxed by the learned potential PET-MAD-S 1.6 (48 atoms): 29 s on 4 vCPUs (AMD EPYC).", "r²SCAN+rVV10 relaxations in our DFT code, with searches for lower electronic states, 10 runs (48 to 49 atoms): 41 to 260 s each on 16 vCPUs (AMD EPYC).", "a search for resting places and paths, by the learned potential PET-MAD-S 1.6 (49 atoms): 1,159 s on 8 vCPUs (AMD EPYC).", "r²SCAN+rVV10 climbing elastic band in our DFT code, with a search for lower electronic states at its top, 4 runs (49 atoms): 1,127 to 1,503 s each on 16 vCPUs (AMD EPYC, Intel Xeon).", "single points in our DFT code, with searches for lower electronic states, by r²SCAN+rVV10, rev-vdW-DF2, RPBE, 4 runs (1 to 49 atoms): 57 to 938 s each on 16 vCPUs (AMD EPYC).", "HSE06+rVV10 single point in our DFT code, started from r²SCAN+rVV10's, with searches for lower electronic states, 3 runs (1 to 49 atoms): 14 to 55 s each on one H200.", "single points in our DFT code, with searches for lower electronic states, by r²SCAN+rVV10 (48 atoms): 305 s on 16 vCPUs (AMD EPYC).", "HSE06+rVV10 single point in our DFT code, started from r²SCAN+rVV10's, with searches for lower electronic states (48 atoms): 26 s on one H100.", "r²SCAN+rVV10 relaxation of the solid metal in our DFT code (1 atoms): 18 s on 8 vCPUs (AMD EPYC)."]}